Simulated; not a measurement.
{"material": "amorphous Ga₀.₉Ba₀.₁O₁.₄₅ on 4H-SiC", "family": "amorphous insulators on GaN and silicon carbide", "design": {"channel": "4H-SiC", "host": "Ga", "guest": "Ba", "share": 0.1, "nitrogen": 0}, "what": "one periodic stack of amorphous Ga₀.₉Ba₀.₁O₁.₄₅ and 4H-SiC(0001), with two interfaces", "formula": "Ba5Ga42C120H24O80Si120", "method": "Quenched from the melt with the learned potential PET-MAD, and partly relaxed in r²SCAN with the channel's inner planes held. The barriers use this stack's line-up, HSE06 edges for the channel, and dielectric-dependent PBE0 edges for the vibrating glass. The channel is two mirrored halves, whose backs are capped with hydrogen and face each other across a gap.", "check_against_measurements": {"summary": "Barriers for holes were compared with 18 photoemission values from three groups, mostly of simple oxides on GaN. A change of insulator within one group's values was 0.63 eV off, against 1.03 eV for predicting no change, but among the metal oxides alone it was hardly better than predicting no change. Barriers for electrons failed the same check (1.6 eV off, no better than no change), and oxynitrides, the interface's own dipole and the other properties are unchecked.", "properties": {"barrier for holes": {"bar": "missed, with an error in a change of 0.63 eV, where 0.5 was allowed and predicting no change gives 1.03", "least_change_taken_as_resolved": "0.65 eV"}}, "failed": {"barrier for electrons": "an error in a change of 1.63 eV, against a bar of 0.50 and 1.60 for predicting no change"}}, "known_limit": "Against 12 measured cases on GaN and SiC, ten of this method's conduction edges were within about 0.8 eV, as often high as low. MgO's was about 3 eV too low, and that of an oxide of Al and Ti 1.5 eV too high. So a change in the barrier for electrons between insulators was no better than predicting none.", "caveats": ["By our own rule, a cell is partly crystallised if its cations' strongest Bragg peak is over half a perfect crystal's. Glassy ones have 0.15 to 0.4 of it, and some lie between.", "The hybrid's gaps of these glasses can miss those of real films by about 2 eV either way. Silica's is 9.9 eV against a measured 8.9 (Afanas'ev and Stesmans, 2000), and MgO's barriers on GaN are 2.3 eV for holes and 0.1 for electrons, against a measured 1.2 and 2.8 (Supardan and colleagues, 2019)."], "quench_ps": 13.8, "partly_crystallised": false, "strongest_bragg_peak_of_the_cations": 0.276, "barriers_ev": {"electrons": -0.224, "holes": 2.185}, "r2scan_gap_at_one_k_point_ev": 2.585, "largest_force_left_ev_angstrom": 0.036, "structure_from_learned_potential": {"lattice_angstrom": [[9.228, 5.328, 0.0], [-9.228, 5.328, 0.0], [0.0, 0.0, 46.598]], "sites_fractional": [["Si", 0.9989, 0.5065, 0.5868], ["Si", 0.1688, 0.8441, 0.5887], ["Si", 0.9992, 0.0029, 0.5878], ["Si", 0.1655, 0.3373, 0.5874], ["Si", 0.3342, 0.6741, 0.5867], ["Si", 0.3386, 0.1735, 0.588], ["Si", 0.5008, 0.5032, 0.5888], ["Si", 0.6621, 0.8327, 0.5892], ["Si", 0.4996, 0.0025, 0.5877], ["Si", 0.672, 0.3416, 0.588], ["Si", 0.8373, 0.6726, 0.5881], ["Si", 0.8343, 0.171, 0.5886], ["C", 0.1668, 0.674, 0.5745], ["C", 0.3355, 0.0062, 0.5743], ["C", 0.168, 0.1708, 0.5754], ["C", 0.3337, 0.5038, 0.575], ["C", 0.501, 0.8375, 0.574], ["C", 0.5029, 0.3388, 0.5746], ["C", 0.6677, 0.6695, 0.5754], ["C", 0.8313, 0.0014, 0.5753], ["C", 0.6678, 0.1711, 0.5754], ["C", 0.8348, 0.5061, 0.5738], ["C", 0.001, 0.8387, 0.5744], ["C", 0.0002, 0.3381, 0.5741], ["Si", 0.1666, 0.6682, 0.534], ["Si", 0.3336, 0.0009, 0.534], ["Si", 0.1669, 0.1672, 0.5343], ["Si", 0.3334, 0.5004, 0.5342], ["Si", 0.5004, 0.8341, 0.5339], ["Si", 0.5006, 0.3342, 0.5342], ["Si", 0.6668, 0.6671, 0.5345], ["Si", 0.8325, 0.9997, 0.5345], ["Si", 0.6668, 0.1674, 0.5345], ["Si", 0.8334, 0.501, 0.5337], ["Si", 0.0001, 0.8341, 0.534], ["Si", 0.9999, 0.334, 0.5339], ["C", 0.1667, 0.5, 0.5207], ["C", 0.3333, 0.8333, 0.5207], ["C", 0.1667, 1.0, 0.5207], ["C", 0.3333, 0.3333, 0.5207], ["C", 0.5, 0.6667, 0.5207], ["C", 0.5, 0.1667, 0.5207], ["C", 0.6667, 0.5, 0.5207], ["C", 0.8333, 0.8333, 0.5207], ["C", 0.6667, 1.0, 0.5207], ["C", 0.8333, 0.3333, 0.5207], ["C", 0.0, 0.6667, 0.5207], ["C", 0.0, 0.1667, 0.5207], ["Si", 0.1667, 0.5, 0.48], ["Si", 0.3333, 0.8333, 0.48], ["Si", 0.1667, 1.0, 0.48], ["Si", 0.3333, 0.3333, 0.48], ["Si", 0.5, 0.6667, 0.48], ["Si", 0.5, 0.1667, 0.48], ["Si", 0.6667, 0.5, 0.48], ["Si", 0.8333, 0.8333, 0.48], ["Si", 0.6667, 1.0, 0.48], ["Si", 0.8333, 0.3333, 0.48], ["Si", 0.0, 0.6667, 0.48], ["Si", 0.0, 0.1667, 0.48], ["C", 0.1667, 0.6667, 0.4665], ["C", 0.3333, 0.0, 0.4665], ["C", 0.1667, 0.1667, 0.4665], ["C", 0.3333, 0.5, 0.4665], ["C", 0.5, 0.8333, 0.4665], ["C", 0.5, 0.3333, 0.4665], ["C", 0.6667, 0.6667, 0.4665], ["C", 0.8333, 0.0, 0.4665], ["C", 0.6667, 0.1667, 0.4665], ["C", 0.8333, 0.5, 0.4665], ["C", 0.0, 0.8333, 0.4665], ["C", 0.0, 0.3333, 0.4665], ["Si", 0.1667, 0.6667, 0.426], ["Si", 0.3333, 0.0, 0.426], ["Si", 0.1667, 0.1667, 0.426], ["Si", 0.3333, 0.5, 0.426], ["Si", 0.5, 0.8333, 0.426], ["Si", 0.5, 0.3333, 0.426], ["Si", 0.6667, 0.6667, 0.426], ["Si", 0.8333, 0.0, 0.426], ["Si", 0.6667, 0.1667, 0.426], ["Si", 0.8333, 0.5, 0.426], ["Si", 0.0, 0.8333, 0.426], ["Si", 0.0, 0.3333, 0.426], ["C", 1.0, 0.5, 0.4126], ["C", 0.1667, 0.8333, 0.4126], ["C", 0.0, 0.0, 0.4126], ["C", 0.1667, 0.3333, 0.4126], ["C", 0.3333, 0.6667, 0.4126], ["C", 0.3333, 0.1667, 0.4126], ["C", 0.5, 0.5, 0.4126], ["C", 0.6667, 0.8333, 0.4126], ["C", 0.5, 1.0, 0.4126], ["C", 0.6667, 0.3333, 0.4126], ["C", 0.8333, 0.6667, 0.4126], ["C", 0.8333, 0.1667, 0.4126], ["Si", 1.0, 0.5, 0.372], ["Si", 0.1667, 0.8333, 0.372], ["Si", 0.0, 0.0, 0.372], ["Si", 0.1667, 0.3333, 0.372], ["Si", 0.3333, 0.6667, 0.372], ["Si", 0.3333, 0.1667, 0.372], ["Si", 0.5, 0.5, 0.372], ["Si", 0.6667, 0.8333, 0.372], ["Si", 0.5, 1.0, 0.372], ["Si", 0.6667, 0.3333, 0.372], ["Si", 0.8333, 0.6667, 0.372], ["Si", 0.8333, 0.1667, 0.372], ["C", 0.1667, 0.6667, 0.3584], ["C", 0.3333, 0.0, 0.3584], ["C", 0.1667, 0.1667, 0.3584], ["C", 0.3333, 0.5, 0.3584], ["C", 0.5, 0.8333, 0.3584], ["C", 0.5, 0.3333, 0.3584], ["C", 0.6667, 0.6667, 0.3584], ["C", 0.8333, 0.0, 0.3584], ["C", 0.6667, 0.1667, 0.3584], ["C", 0.8333, 0.5, 0.3584], ["C", 0.0, 0.8333, 0.3584], ["C", 0.0, 0.3333, 0.3584], ["H", 0.1667, 0.6667, 0.3355], ["H", 0.3333, 0.0, 0.3355], ["H", 0.1667, 0.1667, 0.3355], ["H", 0.3333, 0.5, 0.3355], ["H", 0.5, 0.8333, 0.3355], ["H", 0.5, 0.3333, 0.3355], ["H", 0.6667, 0.6667, 0.3355], ["H", 0.8333, 0.0, 0.3355], ["H", 0.6667, 0.1667, 0.3355], ["H", 0.8333, 0.5, 0.3355], ["H", 0.0, 0.8333, 0.3355], ["H", 0.0, 0.3333, 0.3355], ["Si", 0.0032, 0.5015, 0.001], ["Si", 0.1685, 0.835, 0.9996], ["Si", 0.0023, 0.0018, 0.9997], ["Si", 0.171, 0.3341, 0.0007], ["Si", 0.3366, 0.6655, 0.9993], ["Si", 0.3357, 0.1652, 0.0004], ["Si", 0.5023, 0.4998, 0.0004], ["Si", 0.6667, 0.8336, 0.9987], ["Si", 0.5045, 0.0019, 0.9996], ["Si", 0.6704, 0.3343, 0.0013], ["Si", 0.8361, 0.6663, 0.9991], ["Si", 0.8368, 0.1682, 0.001], ["C", 0.1703, 0.6686, 0.0129], ["C", 0.3363, 0.0, 0.0132], ["C", 0.1697, 0.1669, 0.0136], ["C", 0.3364, 0.5002, 0.0139], ["C", 0.5013, 0.8337, 0.0129], ["C", 0.5017, 0.3328, 0.0135], ["C", 0.6691, 0.6678, 0.0125], ["C", 0.8342, 0.9994, 0.0129], ["C", 0.6696, 0.1675, 0.0141], ["C", 0.8361, 0.5011, 0.014], ["C", 0.001, 0.834, 0.013], ["C", 0.0039, 0.3346, 0.0138], ["Si", 0.1676, 0.6673, 0.0538], ["Si", 0.3338, 0.9998, 0.0539], ["Si", 0.1673, 0.1666, 0.0541], ["Si", 0.3339, 0.5002, 0.0542], ["Si", 0.5001, 0.8334, 0.0537], ["Si", 0.5, 0.3332, 0.0542], ["Si", 0.6672, 0.6672, 0.0536], ["Si", 0.8332, 0.9994, 0.0538], ["Si", 0.667, 0.1666, 0.0543], ["Si", 0.8338, 0.5004, 0.0542], ["Si", 0.9999, 0.8333, 0.0537], ["Si", 0.0007, 0.3336, 0.0543], ["C", 0.1667, 0.5, 0.0674], ["C", 0.3333, 0.8333, 0.0674], ["C", 0.1667, 1.0, 0.0674], ["C", 0.3333, 0.3333, 0.0674], ["C", 0.5, 0.6667, 0.0674], ["C", 0.5, 0.1667, 0.0674], ["C", 0.6667, 0.5, 0.0674], ["C", 0.8333, 0.8333, 0.0674], ["C", 0.6667, 1.0, 0.0674], ["C", 0.8333, 0.3333, 0.0674], ["C", 0.0, 0.6667, 0.0674], ["C", 0.0, 0.1667, 0.0674], ["Si", 0.1667, 0.5, 0.1081], ["Si", 0.3333, 0.8333, 0.1081], ["Si", 0.1667, 1.0, 0.1081], ["Si", 0.3333, 0.3333, 0.1081], ["Si", 0.5, 0.6667, 0.1081], ["Si", 0.5, 0.1667, 0.1081], ["Si", 0.6667, 0.5, 0.1081], ["Si", 0.8333, 0.8333, 0.1081], ["Si", 0.6667, 1.0, 0.1081], ["Si", 0.8333, 0.3333, 0.1081], ["Si", 0.0, 0.6667, 0.1081], ["Si", 0.0, 0.1667, 0.1081], ["C", 0.1667, 0.6667, 0.1216], ["C", 0.3333, 0.0, 0.1216], ["C", 0.1667, 0.1667, 0.1216], ["C", 0.3333, 0.5, 0.1216], ["C", 0.5, 0.8333, 0.1216], ["C", 0.5, 0.3333, 0.1216], ["C", 0.6667, 0.6667, 0.1216], ["C", 0.8333, 0.0, 0.1216], ["C", 0.6667, 0.1667, 0.1216], ["C", 0.8333, 0.5, 0.1216], ["C", 0.0, 0.8333, 0.1216], ["C", 0.0, 0.3333, 0.1216], ["Si", 0.1667, 0.6667, 0.1621], ["Si", 0.3333, 0.0, 0.1621], ["Si", 0.1667, 0.1667, 0.1621], ["Si", 0.3333, 0.5, 0.1621], ["Si", 0.5, 0.8333, 0.1621], ["Si", 0.5, 0.3333, 0.1621], ["Si", 0.6667, 0.6667, 0.1621], ["Si", 0.8333, 0.0, 0.1621], ["Si", 0.6667, 0.1667, 0.1621], ["Si", 0.8333, 0.5, 0.1621], ["Si", 0.0, 0.8333, 0.1621], ["Si", 0.0, 0.3333, 0.1621], ["C", 1.0, 0.5, 0.1755], ["C", 0.1667, 0.8333, 0.1755], ["C", 0.0, 0.0, 0.1755], ["C", 0.1667, 0.3333, 0.1755], ["C", 0.3333, 0.6667, 0.1755], ["C", 0.3333, 0.1667, 0.1755], ["C", 0.5, 0.5, 0.1755], ["C", 0.6667, 0.8333, 0.1755], ["C", 0.5, 1.0, 0.1755], ["C", 0.6667, 0.3333, 0.1755], ["C", 0.8333, 0.6667, 0.1755], ["C", 0.8333, 0.1667, 0.1755], ["Si", 1.0, 0.5, 0.2161], ["Si", 0.1667, 0.8333, 0.2161], ["Si", 0.0, 0.0, 0.2161], ["Si", 0.1667, 0.3333, 0.2161], ["Si", 0.3333, 0.6667, 0.2161], ["Si", 0.3333, 0.1667, 0.2161], ["Si", 0.5, 0.5, 0.2161], ["Si", 0.6667, 0.8333, 0.2161], ["Si", 0.5, 1.0, 0.2161], ["Si", 0.6667, 0.3333, 0.2161], ["Si", 0.8333, 0.6667, 0.2161], ["Si", 0.8333, 0.1667, 0.2161], ["C", 0.1667, 0.6667, 0.2297], ["C", 0.3333, 0.0, 0.2297], ["C", 0.1667, 0.1667, 0.2297], ["C", 0.3333, 0.5, 0.2297], ["C", 0.5, 0.8333, 0.2297], ["C", 0.5, 0.3333, 0.2297], ["C", 0.6667, 0.6667, 0.2297], ["C", 0.8333, 0.0, 0.2297], ["C", 0.6667, 0.1667, 0.2297], ["C", 0.8333, 0.5, 0.2297], ["C", 0.0, 0.8333, 0.2297], ["C", 0.0, 0.3333, 0.2297], ["H", 0.1667, 0.6667, 0.2526], ["H", 0.3333, 0.0, 0.2526], ["H", 0.1667, 0.1667, 0.2526], ["H", 0.3333, 0.5, 0.2526], ["H", 0.5, 0.8333, 0.2526], ["H", 0.5, 0.3333, 0.2526], ["H", 0.6667, 0.6667, 0.2526], ["H", 0.8333, 0.0, 0.2526], ["H", 0.6667, 0.1667, 0.2526], ["H", 0.8333, 0.5, 0.2526], ["H", 0.0, 0.8333, 0.2526], ["H", 0.0, 0.3333, 0.2526], ["Ga", 0.4971, 0.8531, 0.65], ["O", 0.1627, 0.9922, 0.6711], ["Ga", 0.885, 0.639, 0.8348], ["O", 0.4563, 0.8842, 0.7442], ["Ga", 0.4539, 0.4302, 0.726], ["O", 0.3361, 0.3027, 0.6988], ["O", 0.1004, 0.8567, 0.8285], ["O", 0.5087, 0.3295, 0.9226], ["O", 0.1749, 0.1672, 0.9221], ["O", 0.9363, 0.5406, 0.8034], ["O", 0.7229, 0.4482, 0.8413], ["O", 0.9997, 0.0086, 0.6235], ["Ga", 0.156, 0.9961, 0.9408], ["O", 0.3379, 0.3664, 0.7589], ["O", 0.4723, 0.1887, 0.7451], ["Ga", 0.338, 0.822, 0.9117], ["Ga", 0.9871, 0.8528, 0.6496], ["Ba", 0.1645, 0.7704, 0.7675], ["O", 0.4784, 0.6934, 0.6714], ["Ga", 0.673, 0.9988, 0.937], ["O", 0.5097, 0.188, 0.6661], ["O", 0.2586, 0.9689, 0.7189], ["O", 0.9916, 0.6294, 0.8647], ["O", 0.9041, 0.0327, 0.787], ["O", 0.8091, 0.8228, 0.6681], ["Ba", 0.4899, 0.4183, 0.867], ["O", 0.0838, 0.1163, 0.7351], ["Ga", 0.3407, 0.3314, 0.9385], ["O", 0.5983, 0.092, 0.8568], ["O", 0.6739, 0.3356, 0.9659], ["O", 0.8848, 0.4866, 0.7349], ["O", 0.2048, 0.1952, 0.8116], ["Ga", 0.8467, 0.339, 0.9423], ["Ga", 0.8083, 0.6127, 0.7445], ["O", 0.1621, 0.8409, 0.9646], ["O", 0.7729, 0.7296, 0.8332], ["Ga", 0.1477, 0.3087, 0.7475], ["O", 0.3581, 0.997, 0.8009], ["O", 0.0052, 0.5012, 0.9656], ["O", 0.8499, 0.3852, 0.6758], ["Ga", 0.3705, 0.3665, 0.7975], ["O", 0.2207, 0.6542, 0.8198], ["O", 0.9983, 0.3044, 0.8331], ["O", 0.1516, 0.3392, 0.6236], ["Ga", 0.7199, 0.4119, 0.8026], ["O", 0.3308, 0.131, 0.8592], ["O", 0.156, 0.5065, 0.6741], ["Ga", 0.7989, 0.9701, 0.6874], ["O", 0.9402, 0.8023, 0.7473], ["O", 0.0116, 0.3412, 0.9233], ["O", 0.6634, 0.5167, 0.6654], ["Ga", 0.4331, 0.0518, 0.8739], ["O", 0.1766, 0.3351, 0.9652], ["Ba", 0.8384, 0.3178, 0.8734], ["O", 0.6546, 0.8336, 0.9634], ["O", 0.0137, 0.0165, 0.9647], ["Ga", 0.1651, 0.5192, 0.637], ["O", 0.3273, 0.6746, 0.6219], ["Ga", 0.512, 0.668, 0.9371], ["Ga", 0.2068, 0.111, 0.7053], ["Ga", 0.1831, 0.5026, 0.9387], ["O", 0.3778, 0.0172, 0.9144], ["O", 0.4994, 0.3034, 0.8052], ["O", 0.9973, 0.7013, 0.6709], ["O", 0.0961, 0.3599, 0.782], ["Ga", 0.0266, 0.1938, 0.806], ["Ga", 0.0097, 0.6741, 0.9366], ["Ga", 0.993, 0.1673, 0.642], ["O", 0.5046, 0.4961, 0.9648], ["O", 0.7179, 0.562, 0.7808], ["O", 0.6875, 0.3642, 0.6229], ["O", 0.3586, 0.1849, 0.6235], ["Ga", 0.3414, 0.0226, 0.6463], ["O", 0.1785, 0.6757, 0.7135], ["Ga", 0.6878, 0.3196, 0.738], ["Ga", 0.3067, 0.5967, 0.7008], ["Ga", 0.647, 0.66, 0.8021], ["O", 0.3379, 0.1599, 0.9643], ["O", 0.6575, 0.1659, 0.7145], ["O", 0.1704, 0.6571, 0.9211], ["Ga", 0.6858, 0.1947, 0.6748], ["O", 0.4619, 0.5366, 0.8177], ["O", 0.8456, 0.1754, 0.6233], ["Ga", 0.6277, 0.6675, 0.6535], ["O", 0.4849, 0.9882, 0.6227], ["Ba", 0.5151, 0.8716, 0.8234], ["O", 0.8547, 0.6818, 0.6233], ["O", 0.6329, 0.8111, 0.624], ["Ba", 0.8573, 0.8457, 0.8868], ["O", 0.3294, 0.8407, 0.8706], ["O", 0.0458, 0.8411, 0.9171], ["O", 0.9753, 0.132, 0.6795], ["Ga", 0.4912, 0.1589, 0.7829], ["O", 0.1712, 0.8731, 0.6232], ["O", 0.1366, 0.4279, 0.7225], ["Ga", 0.2431, 0.0489, 0.8251], ["O", 0.8372, 0.6543, 0.9641], ["O", 0.5141, 0.8304, 0.9178], ["Ga", 0.4585, 0.032, 0.7238], ["Ga", 0.5697, 0.7991, 0.743], ["O", 0.8406, 0.0327, 0.9175], ["O", 0.4997, 0.4956, 0.6242], ["Ga", 0.0046, 0.1661, 0.9372], ["Ga", 0.5153, 0.1667, 0.9396], ["O", 0.7566, 0.9158, 0.7263], ["Ga", 0.8454, 0.5303, 0.6514], ["O", 0.6975, 0.2641, 0.7778], ["O", 0.8424, 0.1736, 0.9658], ["O", 0.5187, 0.0162, 0.9645], ["Ga", 0.0654, 0.4719, 0.8109], ["O", 0.6454, 0.6345, 0.9159], ["O", 0.641, 0.469, 0.7269], ["O", 0.4542, 0.613, 0.7255], ["O", 0.8423, 0.4977, 0.9222], ["O", 0.6177, 0.7829, 0.7798], ["Ga", 0.1779, 0.8165, 0.6898], ["Ga", 0.527, 0.3486, 0.6453], ["Ga", 0.914, 0.9613, 0.7522], ["O", 0.3392, 0.65, 0.9644], ["O", 0.3539, 0.8834, 0.6703], ["O", 0.6848, 0.1794, 0.9228], ["O", 0.3419, 0.4949, 0.9206], ["Ga", 0.1659, 0.7438, 0.8482], ["Ga", 0.6806, 0.5088, 0.9382], ["O", 0.9992, 0.5128, 0.6223], ["Ga", 0.0098, 0.4812, 0.7048], ["O", 0.6627, 0.009, 0.6701]]}, "structure_after_r2scan": {"lattice_angstrom": [[9.228, 5.328, 0.0], [-9.228, 5.328, 0.0], [0.0, 0.0, 46.598]], "sites_fractional": [["Si", 0.9967, 0.5025, 0.587], ["Si", 0.1663, 0.8399, 0.5886], ["Si", 0.9969, 0.9991, 0.5878], ["Si", 0.163, 0.3329, 0.5874], ["Si", 0.3314, 0.6698, 0.5871], ["Si", 0.336, 0.1697, 0.588], ["Si", 0.4987, 0.4998, 0.5888], ["Si", 0.6593, 0.8287, 0.5893], ["Si", 0.4966, 0.9983, 0.5879], ["Si", 0.6697, 0.3379, 0.588], ["Si", 0.8348, 0.6688, 0.5879], ["Si", 0.832, 0.1673, 0.5887], ["C", 0.1648, 0.6704, 0.5747], ["C", 0.3333, 0.0027, 0.5743], ["C", 0.166, 0.1672, 0.5754], ["C", 0.3317, 0.5006, 0.5752], ["C", 0.4984, 0.8339, 0.5742], ["C", 0.5008, 0.3355, 0.5747], ["C", 0.6657, 0.6663, 0.5754], ["C", 0.8291, 0.998, 0.5755], ["C", 0.6653, 0.1674, 0.5757], ["C", 0.8328, 0.5024, 0.5739], ["C", 0.9989, 0.8352, 0.5744], ["C", 0.9981, 0.3348, 0.5742], ["Si", 0.1663, 0.6677, 0.5341], ["Si", 0.3333, 0.0004, 0.5341], ["Si", 0.1666, 0.1667, 0.5343], ["Si", 0.333, 0.4999, 0.5343], ["Si", 0.4999, 0.8335, 0.534], ["Si", 0.5003, 0.3337, 0.5342], ["Si", 0.6666, 0.6666, 0.5345], ["Si", 0.832, 0.999, 0.5346], ["Si", 0.6664, 0.1667, 0.5346], ["Si", 0.8332, 0.5004, 0.5338], ["Si", 0.9997, 0.8336, 0.534], ["Si", 0.9995, 0.3335, 0.534], ["C", 0.1667, 0.5, 0.5207], ["C", 0.3333, 0.8333, 0.5207], ["C", 0.1667, 1.0, 0.5207], ["C", 0.3333, 0.3333, 0.5207], ["C", 0.5, 0.6667, 0.5207], ["C", 0.5, 0.1667, 0.5207], ["C", 0.6667, 0.5, 0.5207], ["C", 0.8333, 0.8333, 0.5207], ["C", 0.6667, 1.0, 0.5207], ["C", 0.8333, 0.3333, 0.5207], ["C", 0.0, 0.6667, 0.5207], ["C", 0.0, 0.1667, 0.5207], ["Si", 0.1667, 0.5, 0.48], ["Si", 0.3333, 0.8333, 0.48], ["Si", 0.1667, 1.0, 0.48], ["Si", 0.3333, 0.3333, 0.48], ["Si", 0.5, 0.6667, 0.48], ["Si", 0.5, 0.1667, 0.48], ["Si", 0.6667, 0.5, 0.48], ["Si", 0.8333, 0.8333, 0.48], ["Si", 0.6667, 1.0, 0.48], ["Si", 0.8333, 0.3333, 0.48], ["Si", 0.0, 0.6667, 0.48], ["Si", 0.0, 0.1667, 0.48], ["C", 0.1667, 0.6667, 0.4665], ["C", 0.3333, 0.0, 0.4665], ["C", 0.1667, 0.1667, 0.4665], ["C", 0.3333, 0.5, 0.4665], ["C", 0.5, 0.8333, 0.4665], ["C", 0.5, 0.3333, 0.4665], ["C", 0.6667, 0.6667, 0.4665], ["C", 0.8333, 0.0, 0.4665], ["C", 0.6667, 0.1667, 0.4665], ["C", 0.8333, 0.5, 0.4665], ["C", 0.0, 0.8333, 0.4665], ["C", 0.0, 0.3333, 0.4665], ["Si", 0.1667, 0.6667, 0.426], ["Si", 0.3333, 0.0, 0.426], ["Si", 0.1667, 0.1667, 0.426], ["Si", 0.3333, 0.5, 0.426], ["Si", 0.5, 0.8333, 0.426], ["Si", 0.5, 0.3333, 0.426], ["Si", 0.6667, 0.6667, 0.426], ["Si", 0.8333, 0.0, 0.426], ["Si", 0.6667, 0.1667, 0.426], ["Si", 0.8333, 0.5, 0.426], ["Si", 0.0, 0.8333, 0.426], ["Si", 0.0, 0.3333, 0.426], ["C", 1.0, 0.5, 0.4126], ["C", 0.1667, 0.8333, 0.4126], ["C", 0.0, 0.0, 0.4126], ["C", 0.1667, 0.3333, 0.4126], ["C", 0.3333, 0.6667, 0.4126], ["C", 0.3333, 0.1667, 0.4126], ["C", 0.5, 0.5, 0.4126], ["C", 0.6667, 0.8333, 0.4126], ["C", 0.5, 1.0, 0.4126], ["C", 0.6667, 0.3333, 0.4126], ["C", 0.8333, 0.6667, 0.4126], ["C", 0.8333, 0.1667, 0.4126], ["Si", 1.0, 0.5, 0.372], ["Si", 0.1667, 0.8333, 0.372], ["Si", 0.0, 0.0, 0.372], ["Si", 0.1667, 0.3333, 0.372], ["Si", 0.3333, 0.6667, 0.372], ["Si", 0.3333, 0.1667, 0.372], ["Si", 0.5, 0.5, 0.372], ["Si", 0.6667, 0.8333, 0.372], ["Si", 0.5, 1.0, 0.372], ["Si", 0.6667, 0.3333, 0.372], ["Si", 0.8333, 0.6667, 0.372], ["Si", 0.8333, 0.1667, 0.372], ["C", 0.1667, 0.6667, 0.3584], ["C", 0.3333, 0.0, 0.3584], ["C", 0.1667, 0.1667, 0.3584], ["C", 0.3333, 0.5, 0.3584], ["C", 0.5, 0.8333, 0.3584], ["C", 0.5, 0.3333, 0.3584], ["C", 0.6667, 0.6667, 0.3584], ["C", 0.8333, 0.0, 0.3584], ["C", 0.6667, 0.1667, 0.3584], ["C", 0.8333, 0.5, 0.3584], ["C", 0.0, 0.8333, 0.3584], ["C", 0.0, 0.3333, 0.3584], ["H", 0.1667, 0.6667, 0.3355], ["H", 0.3333, 0.0, 0.3355], ["H", 0.1667, 0.1667, 0.3355], ["H", 0.3333, 0.5, 0.3355], ["H", 0.5, 0.8333, 0.3355], ["H", 0.5, 0.3333, 0.3355], ["H", 0.6667, 0.6667, 0.3355], ["H", 0.8333, 0.0, 0.3355], ["H", 0.6667, 0.1667, 0.3355], ["H", 0.8333, 0.5, 0.3355], ["H", 0.0, 0.8333, 0.3355], ["H", 0.0, 0.3333, 0.3355], ["Si", 0.0012, 0.4988, 0.001], ["Si", 0.1665, 0.8325, 0.9996], ["Si", 0.0001, 0.999, 0.9999], ["Si", 0.1692, 0.3316, 0.0008], ["Si", 0.3345, 0.6625, 0.9992], ["Si", 0.3338, 0.1628, 0.0004], ["Si", 0.5008, 0.4975, 0.0004], ["Si", 0.6647, 0.8311, 0.9987], ["Si", 0.5023, 0.9991, 0.9997], ["Si", 0.6684, 0.3316, 0.0012], ["Si", 0.8342, 0.6635, 0.999], ["Si", 0.835, 0.1655, 0.0011], ["C", 0.1686, 0.6662, 0.0127], ["C", 0.3346, 0.9977, 0.0131], ["C", 0.1679, 0.1646, 0.0136], ["C", 0.335, 0.4979, 0.0139], ["C", 0.4994, 0.8313, 0.0128], ["C", 0.5002, 0.3308, 0.0134], ["C", 0.6678, 0.6657, 0.0124], ["C", 0.8325, 0.9971, 0.0129], ["C", 0.668, 0.1652, 0.014], ["C", 0.8344, 0.4987, 0.0139], ["C", 0.9994, 0.8316, 0.013], ["C", 0.0023, 0.3324, 0.0138], ["Si", 0.1673, 0.6669, 0.0537], ["Si", 0.3335, 0.9994, 0.0538], ["Si", 0.167, 0.1663, 0.054], ["Si", 0.3337, 0.4997, 0.0541], ["Si", 0.4996, 0.8328, 0.0536], ["Si", 0.4997, 0.3327, 0.0541], ["Si", 0.667, 0.6669, 0.0535], ["Si", 0.8328, 0.9989, 0.0537], ["Si", 0.6668, 0.1663, 0.0542], ["Si", 0.8335, 0.4999, 0.0541], ["Si", 0.9995, 0.8328, 0.0537], ["Si", 0.0004, 0.3332, 0.0542], ["C", 0.1667, 0.5, 0.0674], ["C", 0.3333, 0.8333, 0.0674], ["C", 0.1667, 1.0, 0.0674], ["C", 0.3333, 0.3333, 0.0674], ["C", 0.5, 0.6667, 0.0674], ["C", 0.5, 0.1667, 0.0674], ["C", 0.6667, 0.5, 0.0674], ["C", 0.8333, 0.8333, 0.0674], ["C", 0.6667, 1.0, 0.0674], ["C", 0.8333, 0.3333, 0.0674], ["C", 0.0, 0.6667, 0.0674], ["C", 0.0, 0.1667, 0.0674], ["Si", 0.1667, 0.5, 0.1081], ["Si", 0.3333, 0.8333, 0.1081], ["Si", 0.1667, 1.0, 0.1081], ["Si", 0.3333, 0.3333, 0.1081], ["Si", 0.5, 0.6667, 0.1081], ["Si", 0.5, 0.1667, 0.1081], ["Si", 0.6667, 0.5, 0.1081], ["Si", 0.8333, 0.8333, 0.1081], ["Si", 0.6667, 1.0, 0.1081], ["Si", 0.8333, 0.3333, 0.1081], ["Si", 0.0, 0.6667, 0.1081], ["Si", 0.0, 0.1667, 0.1081], ["C", 0.1667, 0.6667, 0.1216], ["C", 0.3333, 0.0, 0.1216], ["C", 0.1667, 0.1667, 0.1216], ["C", 0.3333, 0.5, 0.1216], ["C", 0.5, 0.8333, 0.1216], ["C", 0.5, 0.3333, 0.1216], ["C", 0.6667, 0.6667, 0.1216], ["C", 0.8333, 0.0, 0.1216], ["C", 0.6667, 0.1667, 0.1216], ["C", 0.8333, 0.5, 0.1216], ["C", 0.0, 0.8333, 0.1216], ["C", 0.0, 0.3333, 0.1216], ["Si", 0.1667, 0.6667, 0.1621], ["Si", 0.3333, 0.0, 0.1621], ["Si", 0.1667, 0.1667, 0.1621], ["Si", 0.3333, 0.5, 0.1621], ["Si", 0.5, 0.8333, 0.1621], ["Si", 0.5, 0.3333, 0.1621], ["Si", 0.6667, 0.6667, 0.1621], ["Si", 0.8333, 0.0, 0.1621], ["Si", 0.6667, 0.1667, 0.1621], ["Si", 0.8333, 0.5, 0.1621], ["Si", 0.0, 0.8333, 0.1621], ["Si", 0.0, 0.3333, 0.1621], ["C", 1.0, 0.5, 0.1755], ["C", 0.1667, 0.8333, 0.1755], ["C", 0.0, 0.0, 0.1755], ["C", 0.1667, 0.3333, 0.1755], ["C", 0.3333, 0.6667, 0.1755], ["C", 0.3333, 0.1667, 0.1755], ["C", 0.5, 0.5, 0.1755], ["C", 0.6667, 0.8333, 0.1755], ["C", 0.5, 1.0, 0.1755], ["C", 0.6667, 0.3333, 0.1755], ["C", 0.8333, 0.6667, 0.1755], ["C", 0.8333, 0.1667, 0.1755], ["Si", 1.0, 0.5, 0.2161], ["Si", 0.1667, 0.8333, 0.2161], ["Si", 0.0, 0.0, 0.2161], ["Si", 0.1667, 0.3333, 0.2161], ["Si", 0.3333, 0.6667, 0.2161], ["Si", 0.3333, 0.1667, 0.2161], ["Si", 0.5, 0.5, 0.2161], ["Si", 0.6667, 0.8333, 0.2161], ["Si", 0.5, 1.0, 0.2161], ["Si", 0.6667, 0.3333, 0.2161], ["Si", 0.8333, 0.6667, 0.2161], ["Si", 0.8333, 0.1667, 0.2161], ["C", 0.1667, 0.6667, 0.2297], ["C", 0.3333, 0.0, 0.2297], ["C", 0.1667, 0.1667, 0.2297], ["C", 0.3333, 0.5, 0.2297], ["C", 0.5, 0.8333, 0.2297], ["C", 0.5, 0.3333, 0.2297], ["C", 0.6667, 0.6667, 0.2297], ["C", 0.8333, 0.0, 0.2297], ["C", 0.6667, 0.1667, 0.2297], ["C", 0.8333, 0.5, 0.2297], ["C", 0.0, 0.8333, 0.2297], ["C", 0.0, 0.3333, 0.2297], ["H", 0.1667, 0.6667, 0.2526], ["H", 0.3333, 0.0, 0.2526], ["H", 0.1667, 0.1667, 0.2526], ["H", 0.3333, 0.5, 0.2526], ["H", 0.5, 0.8333, 0.2526], ["H", 0.5, 0.3333, 0.2526], ["H", 0.6667, 0.6667, 0.2526], ["H", 0.8333, 0.0, 0.2526], ["H", 0.6667, 0.1667, 0.2526], ["H", 0.8333, 0.5, 0.2526], ["H", 0.0, 0.8333, 0.2526], ["H", 0.0, 0.3333, 0.2526], ["Ga", 0.4891, 0.8418, 0.6497], ["O", 0.1536, 0.9804, 0.6708], ["Ga", 0.8604, 0.6053, 0.8361], ["O", 0.4429, 0.8635, 0.7428], ["Ga", 0.4393, 0.4101, 0.7262], ["O", 0.3215, 0.2843, 0.6991], ["O", 0.0895, 0.8419, 0.8301], ["O", 0.5026, 0.3209, 0.9225], ["O", 0.1681, 0.1582, 0.9221], ["O", 0.9154, 0.5101, 0.8047], ["O", 0.6991, 0.4172, 0.8419], ["O", 0.9957, 0.002, 0.6236], ["Ga", 0.147, 0.9865, 0.9408], ["O", 0.3221, 0.345, 0.7589], ["O", 0.457, 0.1662, 0.7435], ["Ga", 0.3308, 0.8113, 0.9117], ["Ga", 0.9797, 0.8426, 0.6489], ["Ba", 0.1491, 0.7476, 0.767], ["O", 0.4713, 0.6834, 0.6717], ["Ga", 0.6657, 0.989, 0.937], ["O", 0.5034, 0.179, 0.6659], ["O", 0.2418, 0.9485, 0.719], ["O", 0.9755, 0.6045, 0.8649], ["O", 0.8915, 0.007, 0.787], ["O", 0.8025, 0.8125, 0.6679], ["Ba", 0.4715, 0.4055, 0.8684], ["O", 0.0687, 0.0955, 0.735], ["Ga", 0.3345, 0.3221, 0.939], ["O", 0.5881, 0.067, 0.8566], ["O", 0.6705, 0.3303, 0.9657], ["O", 0.8707, 0.4656, 0.7351], ["O", 0.1906, 0.174, 0.812], ["Ga", 0.8412, 0.3315, 0.9425], ["Ga", 0.7933, 0.5895, 0.7449], ["O", 0.1587, 0.8366, 0.9644], ["O", 0.7549, 0.7022, 0.8341], ["Ga", 0.1326, 0.2881, 0.7472], ["O", 0.342, 0.9749, 0.8002], ["O", 0.0014, 0.496, 0.9654], ["O", 0.8417, 0.3734, 0.6758], ["Ga", 0.3542, 0.3456, 0.7975], ["O", 0.2017, 0.6299, 0.8204], ["O", 0.9821, 0.2773, 0.8333], ["O", 0.1482, 0.3318, 0.6236], ["Ga", 0.6996, 0.3845, 0.8028], ["O", 0.3287, 0.1199, 0.8585], ["O", 0.1478, 0.4853, 0.6741], ["Ga", 0.7904, 0.9585, 0.687], ["O", 0.9244, 0.7793, 0.747], ["O", 0.0057, 0.3324, 0.9232], ["O", 0.6569, 0.507, 0.6656], ["Ga", 0.425, 0.0356, 0.8736], ["O", 0.1738, 0.3304, 0.9652], ["Ba", 0.825, 0.2957, 0.8737], ["O", 0.6512, 0.8289, 0.9634], ["O", 0.008, 0.0102, 0.9647], ["Ga", 0.1601, 0.5096, 0.6371], ["O", 0.3218, 0.668, 0.6225], ["Ga", 0.5068, 0.6593, 0.9374], ["Ga", 0.1932, 0.0929, 0.7052], ["Ga", 0.1779, 0.4939, 0.9389], ["O", 0.3729, 0.0069, 0.9141], ["O", 0.4823, 0.2806, 0.8037], ["O", 0.9888, 0.69, 0.6703], ["O", 0.0811, 0.3363, 0.7822], ["Ga", 0.0122, 0.1695, 0.8058], ["Ga", 0.0038, 0.6649, 0.9369], ["Ga", 0.9882, 0.1596, 0.642], ["O", 0.5021, 0.4922, 0.9647], ["O", 0.7066, 0.5418, 0.7816], ["O", 0.6835, 0.359, 0.6231], ["O", 0.3545, 0.1785, 0.6235], ["Ga", 0.3351, 0.0137, 0.646], ["O", 0.1652, 0.6584, 0.7125], ["Ga", 0.6732, 0.2976, 0.7377], ["Ga", 0.2956, 0.5807, 0.7008], ["Ga", 0.6328, 0.6388, 0.8022], ["O", 0.3343, 0.1563, 0.9643], ["O", 0.645, 0.1469, 0.7137], ["O", 0.1638, 0.6473, 0.9211], ["Ga", 0.6777, 0.1826, 0.6744], ["O", 0.4467, 0.5162, 0.8174], ["O", 0.8421, 0.1702, 0.6235], ["Ga", 0.6206, 0.6576, 0.6533], ["O", 0.4772, 0.9792, 0.6229], ["Ba", 0.4943, 0.8499, 0.8222], ["O", 0.8499, 0.6747, 0.6232], ["O", 0.6263, 0.8026, 0.624], ["Ba", 0.852, 0.8363, 0.8865], ["O", 0.3156, 0.8239, 0.8705], ["O", 0.0387, 0.8312, 0.917], ["O", 0.9665, 0.1214, 0.6795], ["Ga", 0.4717, 0.1354, 0.7813], ["O", 0.1671, 0.866, 0.6233], ["O", 0.1223, 0.4122, 0.7235], ["Ga", 0.2335, 0.031, 0.8255], ["O", 0.8341, 0.6491, 0.9639], ["O", 0.5073, 0.8204, 0.9177], ["Ga", 0.4437, 0.0101, 0.7219], ["Ga", 0.5579, 0.7802, 0.7424], ["O", 0.8332, 0.0227, 0.9174], ["O", 0.4973, 0.4908, 0.6242], ["Ga", 0.9968, 0.157, 0.9373], ["Ga", 0.5089, 0.1581, 0.9396], ["O", 0.7446, 0.8988, 0.7258], ["Ga", 0.8378, 0.5196, 0.6511], ["O", 0.6787, 0.2397, 0.7774], ["O", 0.8395, 0.1689, 0.9657], ["O", 0.5142, 0.0106, 0.9644], ["Ga", 0.0484, 0.4464, 0.8114], ["O", 0.6406, 0.627, 0.9159], ["O", 0.6255, 0.4476, 0.7277], ["O", 0.4407, 0.5931, 0.7255], ["O", 0.8362, 0.489, 0.922], ["O", 0.6038, 0.7608, 0.7793], ["Ga", 0.167, 0.8021, 0.6893], ["Ga", 0.5211, 0.3402, 0.6451], ["Ga", 0.8996, 0.9388, 0.7518], ["O", 0.3353, 0.6438, 0.9642], ["O", 0.3491, 0.8768, 0.6714], ["O", 0.6783, 0.1704, 0.9228], ["O", 0.3363, 0.4855, 0.9206], ["Ga", 0.1495, 0.724, 0.8486], ["Ga", 0.6757, 0.5012, 0.9383], ["O", 0.9959, 0.5063, 0.6226], ["Ga", 0.9982, 0.4635, 0.7047], ["O", 0.6555, 0.9976, 0.6694]]}, "definitions": "The barrier for holes is the channel's valence edge less the insulator's, and that for electrons is the insulator's conduction edge less the channel's. By our own rule, the glass's valence edge passes over one filled level for every 20 anions, which in oxides usually puts it 0.2 to 0.7 eV under the highest, and with nitrogen can put it further. Its conduction edge passes over up to as many empty levels that are spread over fewer than ten atoms.", "run_times": ["r²SCAN and HSE06 on the channel's crystal (8 atoms): 8 s on 16 vCPUs (Intel Xeon).", "melt, quench and vibrations of the glass with PET-MAD, 6 runs (120 atoms): 2,354 to 5,674 s each on 4 vCPUs (AMD EPYC).", "r²SCAN relaxation of the glass in the DFT code, 6 runs (120 atoms): 189 to 920 s each on 16 vCPUs (AMD EPYC, Intel Xeon).", "levels of the glass in the DFT code, once with HSE06 and twice with dielectric-dependent PBE0, 6 runs (120 atoms): 683 to 1,660 s each on 16 vCPUs (Intel Xeon).", "melt and quench of the insulator on the channel with PET-MAD, 10 runs (295 atoms): 1,328 to 2,209 s each on 16 vCPUs (AMD EPYC).", "r²SCAN relaxation of the stack in the DFT code, 10 runs (391 atoms): 235 to 447 s each on 16 vCPUs (Intel Xeon)."]}